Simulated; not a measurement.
{"formula": "CaLaPdZn", "space_group": "Amm2", "property": "electric field gradients and quadrupole couplings", "method": {"name": "r²SCAN", "program": "our DFT code", "known_error": "In our tests on 74 crystals, 83 quadrupole couplings of various elements lay typically 10% from the measured ones, and within 25% four times in five, though small ones can be far off."}, "notes": ["The gradients are for atoms at rest. Vzz is the tensor's principal value of largest size. A coupling is the size of eQVzz/h, for the isotope's tabulated quadrupole moment Q (Stone, IAEA, INDC(NDS)-0833, 2021).", "The gradient at Pd is what is left of large parts that cancel. In our repeats of gradients over 0.3 × 10²¹ V/m² that passed our other checks, our DFT code's and VASP's sizes differed by over a quarter at 3 of 36 sites of Pd and 12 of 55 of Pt."], "caution": "Some of these results are doubtful; see the notes after them.", "values": {"sites": {"Ca": {"Vzz_1e21_V_per_m2": 0.71, "asymmetry": 0.14, "isotope": "43Ca", "quadrupole_coupling_size_MHz": 0.705, "highest_NQR_line_MHz": 0.151}, "La": {"Vzz_1e21_V_per_m2": -3.04, "asymmetry": 0.8, "Vzz_axis": "along b", "isotope": "139La", "quadrupole_coupling_size_MHz": 15.1, "highest_NQR_line_MHz": 3.02}, "Pd": {"Vzz_1e21_V_per_m2": 10.2, "asymmetry": 0.95, "isotope": "105Pd", "quadrupole_coupling_size_MHz": 163, "highest_NQR_line_MHz": 43.5}, "Zn": {"Vzz_1e21_V_per_m2": 3.26, "asymmetry": 0.05, "isotope": "67Zn", "quadrupole_coupling_size_MHz": 9.61, "highest_NQR_line_MHz": 2.88}}}, "structure": {"cell": {"a": 4.312, "b": 4.11, "c": 11.615}, "sites": [["Ca", "2a", 0, 0, 0], ["La", "2b", 0.5, 0, 0.2794], ["Pd", "2a", 0, 0, 0.7136], ["Zn", "2b", 0.5, 0, 0.5707]], "relaxed_in": "r²SCAN", "starting_structure": "a calculated one from the Alexandria database"}, "ground_state": {"method": "r²SCAN", "program": "our DFT code", "energy_above_hull_meV_per_atom": 21, "magnetic_order": "none"}, "notes_on_the_results": {"notes": ["At Ca, Pd and Zn, a coarser mesh of k-points may change the gradient by up to a quarter, or by 0.04 × 10²¹ V/m² where it is small.", "Where the asymmetry is near 1, Vzz's sign and axis say little."]}, "run_times": {"this_property": ["Our DFT code, r²SCAN single point with electric field gradients, 2 runs (4 atoms): 22 s (3,840 k-points) and 46 s (10,164 k-points) on 16 vCPUs (AMD EPYC)."]}}